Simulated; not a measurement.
{"formula": "GeSe", "space_group": "I4/m", "property": "spin–orbit splittings at the band edges", "method": {"name": "r²SCAN with spin–orbit coupling", "program": "dft", "known_error": "In our tests on 11 semiconductors with no atom heavier than tellurium, r²SCAN's split-off energies were typically 5% under the measured ones (in Carrier and Wei, arXiv:cond-mat/0403409), while its gaps are usually too narrow, and its spin splittings have had only one test against measurement (Sakano et al., arXiv:1205.3005)."}, "notes": ["The bands, and so the gap, were made self-consistent with spin–orbit coupling, with no atom moved.", "The crystal has an inversion, which with time reversal keeps every level twofold, so no band's spins are split.", "Coordinates of k are in the reciprocal axes of the conventional cell.", "The remaining notes are on the crystal's structure and ground state.", "The gap in r²SCAN+rVV10 is typically 20 to 30% too narrow, by our tests."], "caution": "The crystal's structure or ground state is in some doubt; see the notes after the results.", "structure": {"cell": {"a": 11.08, "c": 3.642}, "sites": [["Ge", "8h", 0.1151, 0.2132, 0], ["Se", "8h", 0.1358, 0.6589, 0]], "relaxed_in": "r²SCAN+rVV10", "starting_structure": "a calculated one from the Alexandria database"}, "values": {"r²SCAN_gap_without_the_coupling_eV": 1.21, "r²SCAN_gap_with_the_coupling_eV": 1.18, "valence_top_at": "near k = (0.32, 0.17, 0.01)", "conduction_bottom_at": "zone-boundary point k = (1, 0, 0)", "valence_spin_splitting_meV": 0, "valence_spin_splitting_coefficient_α_eV_Å": 0, "conduction_spin_splitting_meV": 0, "conduction_spin_splitting_coefficient_α_eV_Å": 0}, "measured": ["Measured on GeSe (orthorhombic, Pnma): band gap 1.16 eV.", "Measured on GeSe (Pnma): band gap 1.13 eV (single crystal, room-temperature absorption).", "Measured on GeSe (Pnma): band gap 1.08 eV (powder, optical reflectance)."], "ground_state": {"method": "r²SCAN+rVV10", "program": "dft", "energy_above_hull_meV_per_atom": 135, "magnetic_order": "none"}, "notes_on_the_results": {"notes": ["Without the coupling, neither edge is a threefold level that lies clear of the other bands, so no split-off energy is given.", "The remaining notes are on the crystal's structure and ground state.", "The crystal lies 135 meV per atom above another structure of this formula, one from Alexandria in space group R-3m, whose strongest bonds, judged by their lengths, form layers.", "Another structure of this formula, a measured one (COD 1528768) in space group Pnma, whose strongest bonds, judged by their lengths, form layers, lies 106 meV per atom below the crystal."]}, "run_times": {"this_property": ["r²SCAN single point, 2 runs (8 atoms): 13 s (40 k-points) and 13 s (160 k-points) on 4 vCPUs (Intel Xeon).", "r²SCAN single point with band energies, 3 runs (8 atoms, 40 k-points): from 16 s (bands at 45 k-points) to 19 s (bands at 68 k-points) on 4 vCPUs (Intel Xeon), summing to 52 s.", "r²SCAN+SOC single point with band energies (8 atoms, 40 k-points, with a search for the band edges over many further k-points): 11 s on 16 vCPUs (AMD EPYC).", "Together these used 8.1 vCPU-minutes."]}}